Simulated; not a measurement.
{"formula": "KLuSe2", "space_group": "R-3m", "property": "orbital make-up of the electronic states", "method": {"name": "r²SCAN+rVV10, with Löwdin's projections of the states", "program": "our DFT code", "known_error": "In our tests on 61 crystals, our DFT code and VASP agreed within 0.05 eV on a centre and 1 point on a share nine times in ten, but another choice of orbitals often changes a share by 10 to 60% of itself, and typically moves a centre by 0.1 eV, or by 0.3 for an early metal's d and 0.7 for a metal's p."}, "notes": ["Our DFT code projects the states on free atoms' orbitals, made orthogonal by Löwdin's method, and our own script averages over energy, so counts and shares are approximate.", "A shell's centre is the mean energy of the middle 80% of its filled states, over all its element's atoms, and its marks are the means around their 10% and 90% points. Its count includes its share of the bonds, so a formally empty shell has one too.", "Energies are from the valence-band top, and states are counted down to −12 eV, or −17 for K 3p, Lu 5d and Se 4p. A shell may have gaps between its marks, so its centre is a mean and needn't be a level. Weight in a distant band can pull a mark far out, and the centre too.", "The shares of the highest filled and the lowest empty state are means over any states that are degenerate with them. Those within 0.3 eV can differ, since a flatter band nearby can outweigh that state.", "The rest of the states lies in shells that aren't named, such as most elements' outer s, or in no orbital, as between the atoms. Most metals' empty p shells aren't projected on, so their neighbours' counts and shares take in part of that weight.", "The d shell of Lu is wide enough to take in part of the neighbours' states, so its weight in the filled states can be too high.", "r²SCAN puts Lu's filled 4f levels too high, so their centre is too shallow.", "These states are calculated without spin–orbit coupling, which would split Lu 4f and Se 4p.", "The remaining notes are on the crystal's structure and ground state.", "The gap in r²SCAN+rVV10 is typically 20 to 30% too narrow, by our tests."], "values": {"filled_shells": {"K 3p": {"electrons_per_atom": 6.0, "centre_eV": -13.35, "lower_mark_eV": -13.5, "upper_mark_eV": -13.0}, "Lu 5d": {"electrons_per_atom": 1.8, "centre_eV": null, "lower_mark_eV": null, "upper_mark_eV": -1.3}, "Lu 4f": {"electrons_per_atom": 14.0, "centre_eV": -4.18, "lower_mark_eV": -4.2, "upper_mark_eV": -4.1}, "Se 4p": {"electrons_per_atom": 4.9, "centre_eV": -1.79, "lower_mark_eV": -3.2, "upper_mark_eV": -0.7}}, "shares_within_0.3_eV_of_the_valence_band_top_percent": {"Se 4p": 94, "Lu 5d": 3, "Lu 4f": 1, "the rest": 2}, "shares_within_0.3_eV_of_the_conduction_band_bottom_percent": {"Lu 5d": 74, "Se 4p": 8, "the rest": 19}, "shares_of_the_highest_filled_state_percent": {"Se 4p": 98, "Lu 4f": 1, "the rest": 1}, "shares_of_the_lowest_empty_state_percent": {"Lu 5d": 75, "Se 4p": 6, "the rest": 19}}, "structure": {"cell": {"a": 4.091, "c": 22.634}, "sites": [["K", "3a", 0, 0, 0], ["Lu", "3b", 0, 0, 0.5], ["Se", "6c", 0, 0, 0.2347]], "relaxed_in": "r²SCAN+rVV10", "starting_structure": "a calculated one, made by putting other elements into a structure from the Materials Project or the Crystallography Open Database and relaxing it with the learned potential PET-OMat"}, "ground_state": {"method": "r²SCAN+rVV10", "program": "our DFT code", "energy_above_hull_meV_per_atom": 0, "magnetic_order": "none"}, "notes_on_the_results": {"notes": ["Part of Lu 5d lies far down, among the s bands, which pull its lower mark down to −11.8 eV, and can pull its centre too, which comes out at −3.26 eV, so neither is given as a value.", "The highest energy at which K 3p holds most of the states is −13.19 eV, and the next band begins 0.55 eV above that."]}, "run_times": {"this_property": ["Our DFT code, r²SCAN+rVV10 single point with density of states (4 atoms, 7×7×7 k-mesh, 16×16×16 k-mesh for the density of states): 7 s on 16 vCPUs (AMD EPYC)."]}}